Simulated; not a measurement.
{"formula": "CaAl2", "space_group": "Fd-3m", "property": "relaxed structure and ground state", "method": {"name": "r²SCAN", "program": "VASP 6.6.1", "in_general": "The crystal is relaxed with density functional theory in VASP, a plane-wave PAW code, using r²SCAN, a meta-GGA functional, with spin. DFT starts from a learned potential's guess (PET-MAD or PET-OMat) where that lies near the starting structure, and from the starting structure too where the guess goes far. A few collinear magnetic orders are tried wherever a moment survives, and the relaxation keeps the starting symmetry unless such an order lowers it. All this is at 0 K, for perfectly ordered crystals, without zero-point energy, spin–orbit coupling, a Hubbard U or long-range dispersion forces. VASP gives the energies, forces and stresses, and our own optimiser moves the atoms and the cell, with the stress corrected for the finite cutoff."}, "values": {"volume_Å3_per_atom": 21.07, "density_g_per_cm3": 2.47, "formation_energy_eV_per_atom": -0.359, "cohesive_energy_eV_per_atom": 3.46, "band_gap_eV": 0.0, "magnetic_order": "none"}, "structure": {"origin_choice": 2, "cell": {"a": 7.967}, "sites": [["Ca", "8a", 0.125, 0.125, 0.125], ["Al", "16d", 0.5, 0.5, 0.5]], "relaxed_in": "r²SCAN", "starting_structure": "a measured one from the Crystallography Open Database", "before_relaxation": {"space_group": "Fd-3m", "origin_choice": 2, "cell": {"a": 8.02}, "sites": [["Ca", "8a", 0.125, 0.125, 0.125], ["Al", "16d", 0.5, 0.5, 0.5]]}}, "measured": ["Measured at an unlisted temperature: a = 8.020 Å (Zeitschrift für Kristallographie 100, 540, 1939; COD 1010450). Cells that old were often given in kX units, and so may be 0.2% too short. The relaxed volume is 2.0% smaller."], "notes_on_the_results": {"notes": ["Relaxed CaAl₂: space group Fd-3m, 6 atoms in the primitive cell, 21.07 Å³ per atom, 2.47 g/cm³", "Neighbours: Ca has 12 Al at 3.30 Å and 4 Ca at 3.45 Å. Al has 6 Al at 2.82 Å and 6 Ca at 3.30 Å [icosahedron].", "Formation energy: −0.359 eV per atom, from fcc Ca (space group Fm-3m) and fcc Al (space group Fm-3m).", "Cohesive energy: 3.46 eV per atom, from free atoms. The elements' own are Ca 2.09, Al 3.60.", "Magnetism: no moments survive from a start with parallel spins.", "Band gap (r²SCAN): none, so it is a metal. The density of states at the Fermi level, averaged over about 0.1 eV, is 0.42 per eV per atom."]}, "run_times": {"this_calculation": ["VASP, r²SCAN single point, 2 runs (6 atoms): 38 s (4×4×4 k-mesh, spin-polarised, light settings) and 55 s (7×7×7 k-mesh) on 4 vCPUs (Intel Xeon).", "The learned potential PET-OMat, finite-difference Hessian to precondition DFT's relaxation (6 atoms): 8 s on 4 vCPUs (AMD EPYC).", "VASP, r²SCAN relaxation (6 atoms, 6×6×6 k-mesh, 3 steps): 1.9 min on 4 vCPUs (Intel Xeon).", "VASP, r²SCAN single point with band energies (6 atoms, 7×7×7 k-mesh, bands at 45 k-points): 90 s on 4 vCPUs (Intel Xeon).", "Together these used 21 vCPU-minutes."]}}